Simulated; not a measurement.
{"formula": "Sn3O4", "space_group": "P4_2/mbc", "property": "point defect", "of": {"defect": "Cl on O's site", "site": ["O", "8g", 0.3314, 0.8314, 0.25]}, "method": {"name": "r²SCAN supercell at one k-point, searched from several starting structures in PBEsol, relaxed in VASP, given its energies by single points in our DFT code, corrected for its size, and set against HSE06's band edges", "program": "VASP 6.6.1 for the supercells' structures, with our DFT code for their energies, our DFT code for the band edges and the permittivity, and pydefect 0.10.1 for the correction", "known_error": "Twenty donors' levels were 0.15 eV from measured ones on average, but the seven deeper than 0.1 eV were 0.4 off and the worst 1.4; formation energies were 0.5 eV off for Schottky and Frenkel pairs, nearly all in halides, and a like calculation of neutral oxygen vacancies was 0.8 eV off. All those tests but the oxygen vacancies' had VASP's energies for the supercells, and not our DFT code's. The cells weren't relaxed again in our DFT code, which would usually change the energies only slightly. A capture's relaxation and emission peak are more sensitive to that."}, "notes": ["Only the nearest neighbours are listed, so longer bonds may be left out.", "The remaining notes are on the crystal's structure and ground state.", "The gap in r²SCAN is typically 20 to 30% too narrow, by our tests."], "caution": "Some of these results are doubtful; see the notes after them.", "values": {"host_band_gap_eV": 2.36, "stable_charges": [1, -1], "transition_levels": [{"charges": "+1/-1", "above_valence_band_eV": 1.8, "below_conduction_band_eV": 0.56}], "formation_energy_with_fermi_level_at_valence_band_top_eV": {"+1": 0.14, "0": 2.14, "-1": 3.74}, "formation_energy_with_fermi_level_in_mid_gap_eV": 1.32, "growth_for_these_energies": {"favours_the_defect": "most", "chemical_potentials_from_elements_at_0_K_eV": {"Cl": -1.71, "O": -2.8}, "in_equilibrium_with": ["the phases into which the crystal would decompose, in its place", "solid SnO₂ from the Materials Project", "solid SnCl₂ from the Materials Project"]}, "capture_of_a_carrier": {"charge_before": -1, "captures": "hole", "zero_phonon_line_eV": 1.6, "relaxation_energy_eV": null, "mean_phonon_energy_meV": null, "huang_rhys_factor": null, "classical_barrier_to_nonradiative_capture_eV": null, "emission_peak_if_radiative_eV": null, "emission_width_at_300_K_eV": null}}, "structure": {"cell": {"a": 8.679, "c": 6.221}, "sites": [["Sn", "4d", 0, 0.5, 0.25], ["Sn", "8h", 0.1482, 0.1657, 0], ["O", "8g", 0.3314, 0.8314, 0.25], ["O", "8h", 0.1002, 0.6245, 0]], "relaxed_in": "r²SCAN", "starting_structure": "a guess, made by putting other elements into another crystal's structure, and relaxing or resizing it with learned potentials"}, "ground_state": {"method": "r²SCAN", "program": "our DFT code", "energy_above_hull_meV_per_atom": 38, "magnetic_order": "none"}, "notes_on_the_results": {"notes": ["Charges from +1 to −1 were calculated, in a supercell of 56 atoms whose images lie 10.7 Å apart. There, at one mean-value k-point, away from Γ, VASP relaxed 13 defect structures with PBEsol, and then, with r²SCAN, the best at each charge that the defect held. A relaxation stops, often at its first step in the second functional, once it is predicted to gain under 4 meV more in the first or 8 meV in the second, and that gain is counted. One that runs out of steps may have up to 50 meV left. The size correction (after Kumagai and Oba) uses a static permittivity of 11.0 to 14.0 by axis. Of three sites it is on the one that is lowest at a charge of +1, by 0.27 and 0.27 eV in PBEsol. Its other charges were started only there, and on another site its levels may differ.", "Aligned by the mean electrostatic potential, HSE06's valence-band top lies 0.31 eV below r²SCAN's, and its conduction-band bottom 0.21 eV above r²SCAN's, whose gap is 1.84 eV with the supercell's settings. These values leave out spin–orbit coupling, which hardly changes the ground state's gap. Unless it is said below, a deep level stays put while those edges move, so its depth changes by that edge's shift.", "The formation energies and levels are from single points in our DFT code with r²SCAN, at the same k-point, on the structures that VASP relaxed: the perfect cell's and the defect's at charges of +1, 0 and −1, and also as the trapped electron distorts it. The elements' energies are our DFT code's too, as the chemical potentials are. The structures, the spins, the orbitals that decide which states count and the relaxation that follows a capture are VASP's. So are r²SCAN's own gap and band edges above.", "The level (+1/−1) takes more than one electron at once (negative U), and there the charge 0 lies 0.20 eV higher.", "At a charge of +1, it has 3 Sn at 2.54 to 2.67 Å and 4 O at 2.93 to 3.05 Å, where O had 3 Sn at 2.07 to 2.13 Å and 4 O at 2.83 to 3.11 Å, and lies 0.3 Å off the site. At a charge of −1, it has 2 Sn at 2.48 to 2.88 Å and 2 O at 2.95 to 2.98 Å, where O had 3 Sn at 2.07 to 2.13 Å and 2 O at 3.11 Å (of which 2 Sn are now 3.04 to 3.12 Å away), and lies 1.8 Å off the site, and one Sn atom has moved 0.9 Å away from the defect's site.", "These energies put the crystal 38 meV per atom above its competing phases of other formulas, so it is taken as level with them, which narrows the chemical potentials' range or fixes them.", "At a charge of −1 the defect can capture a hole from the valence-band top, which frees 1.60 eV. The energy that the atoms then give to phonons is uncertain, since before they move the captured carrier may lie partly in a band, so it isn't given, and nor is what follows from it. Any error in HSE06's gap passes into these energies. This capture is at the level (0/−1), 1.60 eV above the valence-band top and 0.76 eV below the conduction-band bottom. That isn't among the levels above, since the state at a charge of 0 misses being stable by 0.20 eV where it comes nearest. In that state, with one unpaired electron and 42% of the atoms' spin on one Sn, it has 3 Sn at 2.55 to 2.91 Å and 4 O at 2.95 to 3.10 Å, where O had 3 Sn at 2.07 to 2.13 Å and 4 O at 2.83 to 3.11 Å, and lies 0.6 Å off the site, and 2 Sn atoms have moved 0.6 to 0.7 Å away from the defect's site.", "At a charge of −1 the extra electrons spread widely from each of the search's usual starting structures that settled in PBEsol, whose conduction band lies too low. So four distorted starting structures were relaxed again at a k-point where that band lies 0.29 eV higher. The lowest structure that kept those electrons localised was relaxed in r²SCAN at the usual k-point, and kept them there too.", "Cl₂ and O₂ are taken as no richer than at 1000 K and 1 bar, and all else is at 0 K. The supercell's shape and volume were held, and the strain around this Cl reaches its images, so the formation energies may be too high or too low.", "The remaining notes are on the crystal's structure and ground state.", "The crystal's relaxation began in space group Pbam with 28 atoms in the primitive cell, and ended within 0.03 Å of the higher symmetry of space group P4_2/mbc."]}, "run_times": {"this_property": ["Our DFT code, r²SCAN single point (28 atoms, 24 k-points): 21 s on 4 vCPUs (Intel Xeon).", "Our DFT code, r²SCAN single point (28 atoms, 72 k-points): 9 s on 16 vCPUs (Intel Xeon).", "Our DFT code, HSE06 single point with band energies (28 atoms, 36 k-points, bands at 1 k-point): 83 s on 32 vCPUs (Intel Xeon).", "Our DFT code, r²SCAN single point with band energies (28 atoms, 54 k-points, bands at 4 k-points): 8 s on 16 vCPUs (Intel Xeon).", "Our DFT code, r²SCAN DFPT Γ-point phonons, permittivity and Born charges with their ground state (28 atoms, 45 k-points, further k-points of its own for the field's response): 3.1 min on 16 vCPUs (Intel Xeon).", "pydefect, finite-size charge corrections, 19 runs: 2 to 3 s each on 4 vCPUs (AMD EPYC), summing to 48 s.", "Our DFT code, r²SCAN single point, 5 runs (56 atoms, 1 k-point): from 17 s (charged cell) to 50 s (spin-polarised) on 4 vCPUs (Intel Xeon), summing to 2.3 min.", "Our DFT code, r²SCAN single point with band energies (28 atoms, 54 k-points, bands at 12 k-points): 40 s on 4 vCPUs (Intel Xeon).", "Its runs, timed or not, include those on the perfect crystal, and any on an element, but not those behind its hull of competing phases."]}}